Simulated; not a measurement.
{"formula": "Mn3C", "space_group": "Pnma", "property": "a calculation that gave no result", "of": {"calculation": "the phonons' Boltzmann equation", "settings": {"functional": "r2SCAN", "temperature": 300, "grain": 100}}, "method": {"name": "the phonons' Boltzmann equation, for the crystal as relaxed in r²SCAN", "program": "dft"}, "notes": ["The remaining notes are on the crystal's structure and ground state.", "A real form can lie above another if it is made at high pressure or temperature. DFT can also misrank two forms, as r²SCAN puts rutile above anatase, and hcp Co above bcc.", "r²SCAN can give a metal moments that are too large, or that the real one lacks, and can choose the wrong order."], "caution": "The crystal's structure or ground state is in some doubt; see the notes after the results.", "structure": {"cell": {"a": 5.211, "b": 7.032, "c": 4.684}, "sites": [["Mn", "4c", 0.0439, 0.25, 0.1677], ["Mn", "8d", 0.1744, 0.0701, 0.6677], ["C", "4c", 0.3748, 0.25, 0.9337]], "relaxed_in": "r²SCAN", "starting_structure": "a calculated one from the Materials Project"}, "ground_state": {"method": "r²SCAN", "program": "dft", "energy_above_hull_meV_per_atom": 98, "magnetic_order": "ferrimagnetic", "kind_of_order_is_decided_in_this_method": false}, "notes_on_the_results": {"notes": ["The conductivity isn't settled, since in 1 of the first 2 pairs of displaced supercells the electrons settled with other magnetic moments than the crystal's at rest. The supercells have other k-points and another smearing than the ground state, which can change a metal's moments too.", "The remaining notes are on the crystal's structure and ground state.", "Another structure of this formula, one built by analogy with a form of Fe₃C, in space group P6_322, lies 29 meV per atom below the crystal.", "The magnetic order is undecided, since the lowest states are too close to rank with confidence."]}, "run_times": {"this_calculation": ["Drawing of randomly displaced supercells: 2 s on 4 vCPUs (AMD EPYC).", "r²SCAN single point, 4 runs (spin-polarised): from 67 s (48 atoms, 36 k-points) to 2.6 min (80 atoms, 3×3×3 k-mesh) on 16 vCPUs (AMD EPYC), summing to 7.4 min.", "Together these used 2.0 vCPU-hours."]}}